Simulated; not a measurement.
{"fragment": "AlCl3", "formula": "AlCl3", "face": "Co(0001)", "about": "Part of a network of reactions for the thermal atomic layer deposition of Co on itself. The slab was cut from the crystal at rev-vdW-DF2's lattice (a = 2.478, c = 4.003 Å), and is 6.0 Å thick, with its lowest 50% of atoms held. It's a magnet in rev-vdW-DF2, with up to 1.7 μB on an atom, and the learned potentials that proposed its structures take no spin. In rev-vdW-DF2's tests of this slab with Cl, CO and an adatom, a finer k-mesh than the energies' moved an energy of adsorption by up to 0.02 eV (1.2%), a wider cell (where the site was the same) by 0.01 eV (0.7%), and more held layers by 0.02 eV (0.9%), where the percentages are of those energies' mean size. r²SCAN+rVV10 makes the clean slab a stronger magnet than rev-vdW-DF2 does (1.80 μB an atom against 1.67), and can stand apart on it: counted from CH₄ and H₂, it puts a C atom 0.67 eV higher, against at most 0.13 on the pure metals without spin.", "method": "Plane-wave PAW DFT. rev-vdW-DF2 made the structures and vibrations, from starts that learned potentials proposed, and r²SCAN+rVV10, optB88-vdW and RPBE are single points on those structures. optB88-vdW is close kin to rev-vdW-DF2, so their agreement shows little, and RPBE has no dispersion, so it binds large fragments too weakly. A star marks what is adsorbed. Each fragment is alone in its cell on a clean face, where a film that grows is crowded and rough. Energies are electronic, with no zero-point energy unless they say so. The slab is Co64, with its lowest 32 atoms held, in a cell of 0.85 nm² by 22.5 Å, with a dipole correction. Its k-mesh is 2×2 shifted for structures and 3×3 shifted for energies, which are extrapolated from a Gaussian smearing of 0.2 eV. Each energy had a search for lower electronic states. rev-vdW-DF2's also tested for a magnet, and the other methods have spin only where it found one. Free molecules and solids were relaxed in rev-vdW-DF2 too, in cells and meshes of their own, and each method has one cutoff for them and the slab. Atoms count as bonded within 1.22 times the sum of their covalent radii plus 0.1 Å, and hollows of different stacking aren't told apart. Wavenumbers are with the slab held still, so by the reduced mass the stretch of a bond to one of its atoms is too low, by up to about half where that atom is much the lighter.", "search": "The learned potential PET-MAD relaxed 112 starts, which were made by bringing the free molecule down onto the face, and as that could put its centre on the slab, 48 more that were docked. It then tried 64 changes to the lowest. Another learned potential relaxed 144 more starts. DFT relaxed 5 of the proposed structures.", "known_errors": ["Against 9 binding energies of H, O and small molecules on Ru, Rh and Ir, derived from measurements, the mean absolute error was 0.33 eV (29% of the mean size) in rev-vdW-DF2, 0.49 (43%) in r²SCAN+rVV10, 0.33 (29%) in optB88-vdW and 0.29 (25%) in RPBE. In rev-vdW-DF2, all of them were too strong. RPBE's error is mostly that of NH₃ and two alkanes, which it binds too weakly or not at all. In rev-vdW-DF2, 7 differences between them of over 0.2 eV (0.61 on average) were 25% off, and 100% had the right sign. So rev-vdW-DF2 missed our pass mark (0.2 eV and 25%, with differences under 50% off and 85% right in sign). Trends between faces are barely tested. No measured case had a halogen, a precursor or a large ligand, or was on Mo or a compound.", "In all 26 whole reactions that were checked against tabulated enthalpies (of metal halides, carbonyls and RuO₄), all four methods put the way from the gaseous precursor to the film too far uphill, by a mean 1.6 to 1.9 eV a molecule (47% to 57% of the mean size). Their spread doesn't show this error, and how it's shared among the steps is unknown.", "A random 75 early fragments were searched again, about three times as hard and from another seed. In rev-vdW-DF2 that found a state over 0.1 eV lower (3% of a mean formation energy) in 6 of them, by at most 0.8 eV. The larger ones among them had had about 50 to 65 starts on PET-MAD, where later ones have 112."], "first_starts_that_became_something_else_on_PET-MAD": {"AlCl2* + Cl*": 77, "AlCl* + 2 Cl*": 15}, "run_times": ["a search for a fragment's poses with the learned potential PET-MAD (68 atoms): 759 s on 16 vCPUs (AMD EPYC).", "relaxations with a learned potential, and not DFT (68 atoms): 18 s on one shared H100.", "rev-vdW-DF2 relaxation of a slab, 6 runs (64 to 68 atoms): 82 to 919 s each on 16 vCPUs (AMD EPYC, Intel Xeon).", "rev-vdW-DF2 single point on a slab, with a search for lower electronic states, 2 runs (64 atoms): 138 to 294 s each on 16 vCPUs (Intel Xeon).", "r²SCAN+rVV10 single point on a slab, with a search for lower electronic states (64 atoms): 241 s on 16 vCPUs (AMD EPYC).", "optB88-vdW single point on a slab, with a search for lower electronic states (64 atoms): 277 s on 16 vCPUs (Intel Xeon).", "RPBE single point on a slab, with a search for lower electronic states (64 atoms): 124 s on 16 vCPUs (AMD EPYC)."]}